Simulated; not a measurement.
{"formula": "Ca2Pt6GaB", "space_group": "R-3m", "property": "plasma frequency and Fermi velocity", "method": {"name": "r²SCAN", "program": "The DFT code and BoltzTraP2 26.3.1", "known_error": "In our tests on 28 metals, its plasma frequencies missed the measured ones by 13% in the median and were mostly too high, most of all in the magnets Fe and FeSn, at 1.7 and 2.6 times the measured."}, "notes": ["BoltzTraP2 interpolated the bands from 144 irreducible k-points. The sums over the Fermi surface are at 300 K, without spin–orbit coupling. The plasma frequency is Drude's, unscreened. All electrons are taken to have one mean free path λ, which isn't calculated. Correlations that make electrons heavier are left out."], "values": {"plasma_frequency_eV": 4.15, "rms_fermi_velocity_1e5_m_per_s": 5.59, "resistivity_times_mean_free_path_1e-16_ohm_m2": 16.4, "lowest_plasma_frequency_eV": 4.05, "highest_plasma_frequency_eV": 4.33, "resistivity_times_mean_free_path_along_best_axis_1e-16_ohm_m2": 14.2, "resistivity_times_mean_free_path_along_worst_axis_1e-16_ohm_m2": 17.8}, "structure": {"cell": {"a": 5.621, "c": 19.376}, "sites": [["Ca", "6c", 0, 0, 0.2903], ["Pt", "18h", 0.1601, 0.8399, 0.103], ["Ga", "3a", 0, 0, 0], ["B", "3b", 0, 0, 0.5]], "relaxed_in": "r²SCAN", "starting_structure": "a calculated one from the Alexandria database"}, "ground_state": {"method": "r²SCAN", "program": "dft", "energy_above_hull_meV_per_atom": 45, "magnetic_order": "none"}, "notes_on_the_results": {"notes": ["The plasma frequency is 4.05 eV in the ab plane and 4.33 along c, with a root mean square of 4.15. On their own k-mesh, these sums have 0.37 states per eV and atom at the Fermi level.", "The resistivity times λ is 17.8 × 10⁻¹⁶ Ω m² in the ab plane and 14.2 along c, with a harmonic mean of 16.4."]}, "run_times": {"this_property": ["r²SCAN single point with band energies (10 atoms, 245 k-points, bands at 58 k-points): 18 s on 4 vCPUs (AMD EPYC).", "r²SCAN single point with band energies, 2 runs (10 atoms, 245 k-points): 9 s (bands at 144 k-points) and 14 s (bands at 320 k-points) on 16 vCPUs (AMD EPYC).", "BoltzTraP2, band interpolation and Boltzmann transport, 2 runs (10 atoms, 6 bands): 6 s (144 irreducible k-points) and 7 s (58 irreducible k-points) on 4 vCPUs (AMD EPYC).", "Together these used 8.2 vCPU-minutes."]}}